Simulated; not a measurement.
{"formula": "ScPt2In", "space_group": "Cmcm", "property": "plasma frequency and Fermi velocity", "method": {"name": "r²SCAN", "program": "The DFT code and BoltzTraP2 26.3.1", "known_error": "In our tests on 28 metals, its plasma frequencies missed the measured ones by 13% in the median and were mostly too high, most of all in the magnets Fe and FeSn, at 1.7 and 2.6 times the measured."}, "notes": ["BoltzTraP2 interpolated the bands from 4560 irreducible k-points. The sums over the Fermi surface are at 300 K, without spin–orbit coupling. The plasma frequency is Drude's, unscreened. All electrons are taken to have one mean free path λ, which isn't calculated. Correlations that make electrons heavier are left out."], "caution": "The crystal's structure or ground state is in some doubt; see the notes after the results.", "values": {"plasma_frequency_eV": 4.92, "rms_fermi_velocity_1e5_m_per_s": 6.34, "resistivity_times_mean_free_path_1e-16_ohm_m2": 13.5, "lowest_plasma_frequency_eV": 4.02, "highest_plasma_frequency_eV": 5.92, "resistivity_times_mean_free_path_along_best_axis_1e-16_ohm_m2": 9.16, "resistivity_times_mean_free_path_along_worst_axis_1e-16_ohm_m2": 23.8}, "structure": {"cell": {"a": 3.358, "b": 12.62, "c": 7.02}, "sites": [["Sc", "4c", 0, 0.0255, 0.25], ["Pt", "8f", 0, 0.3909, 0.0455], ["In", "4c", 0, 0.7528, 0.25]], "relaxed_in": "r²SCAN", "starting_structure": "a calculated one from the Alexandria database"}, "ground_state": {"method": "r²SCAN", "program": "dft", "energy_above_hull_meV_per_atom": 33, "magnetic_order": "none"}, "notes_on_the_results": {"notes": ["The plasma frequency is 5.92 eV along c, 4.62 along b and 4.02 along a, with a root mean square of 4.92. On their own k-mesh, these sums have 0.43 states per eV and atom at the Fermi level.", "The resistivity times λ is 9.16 × 10⁻¹⁶ Ω m² along c, 14.1 along b and 23.8 along a, with a harmonic mean of 13.5.", "The remaining notes are on the crystal's structure and ground state.", "The crystal lies 33 meV per atom above another structure of this formula, one from our own calculations in space group Pmma.", "Another structure of this formula, one from the Materials Project in space group Fm-3m, lies 22 meV per atom below the crystal."]}, "run_times": {"this_property": ["r²SCAN single point with band energies (8 atoms, 288 k-points, bands at 102 k-points): 24 s on 4 vCPUs (Intel Xeon).", "r²SCAN single point with band energies, 12 runs (8 atoms, 288 k-points): from 9 s (bands at 320 k-points) to 39 s (bands at 1,140 k-points) on 16 vCPUs, summing to 4.6 min.", "BoltzTraP2, band interpolation and Boltzmann transport, 4 runs (8 atoms, 5 bands): from 7 s (102 irreducible k-points) to 28 s (1,672 irreducible k-points) on 4 vCPUs (AMD EPYC), summing to 50 s.", "BoltzTraP2, band interpolation and Boltzmann transport (8 atoms, 5 bands, 4,560 irreducible k-points): 57 s on 32 vCPUs (AMD EPYC).", "Together these used 1.8 vCPU-hours."]}}